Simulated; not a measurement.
{"material": "amorphous Si₇₁Al₂₁Mg₈ oxide", "family": "silicate, aluminate and oxynitride glasses", "design": {"Al": 21, "Mg": 8, "Sr": 0, "La": 0, "Y": 0, "Sc": 0, "Ta": 0, "Ti": 0, "nitrogen": 0}, "nominal_atomic_percent": {"Si": 25.22, "Al": 7.46, "Mg": 2.84, "O": 64.48}, "method": "A learned potential (a NEP fitted to r²SCAN) cooled 16 melts of about 400 atoms from 3942 K at 7 K/ps in LAMMPS. Anions were kept from pairing in the melts, and any percentage of N in the name is of the anions. The densities and neighbours are the potential's, at 300 K, over the 16 that stayed amorphous. The mean coordination counts the anions around a cation, which lie within 2.4 Å of Al, 2.7 Å of Mg and 2.1 Å of Si. The neighbours are counted in the same way. The rest are means over small cells, which the potential quenched faster. r²SCAN in the DFT code relaxed the atoms without spin, in a cell whose volume the potential had set, and HSE06 was run on the result. A gap lies between a cell's highest filled and lowest empty levels at Γ, so tail and defect states count. The formation energy is from the elements' crystals and O₂ and N₂ molecules, with no correction. The quench is many orders of magnitude faster than any real melt's, and the glass has no hydrogen or pores, so a deposited film may be denser or lighter. This composition may crystallise or unmix when it is really melted.", "check_against_measurements": {"summary": "This method's density was compared with 56 measurements on bulk silicate, aluminate and oxynitride glasses, of which 23 were new after the potential's last refit. It was 4% low on average and 11% low at worst, in the only glass with Ta, and a change between two glasses was off by 3.7% (root mean square). Only one glass had Ti, and every one with nitrogen also had Mg, Sr, Sc, Y or La. The number density is the same quantity over the known mean mass, so it has the same errors. No deposited film was compared, and nor was any gap, formation energy or coordination number.", "properties": {"density": {"bar": "met", "least_change_taken_as_resolved": "8%"}, "number density": {"bar": "met", "least_change_taken_as_resolved": "8%"}}}, "density_g_per_cm3": {"mean": 2.322, "standard_error": 0.012}, "atoms_per_nm3": {"mean": 69.574, "standard_error": 0.346}, "mean_coordination": {"mean": 4.079, "standard_error": 0.005}, "formation_energy_ev_per_atom": {"mean": -2.935, "standard_error": 0.006}, "r2scan_gap_ev": {"mean": 4.76, "standard_error": 0.154}, "hse06_gap_ev": {"mean": 5.862, "standard_error": 0.155}, "each_glass_density_g_per_cm3": [2.284, 2.39, 2.288, 2.395, 2.253, 2.305, 2.311, 2.287, 2.366, 2.393, 2.357, 2.338, 2.332, 2.296, 2.262, 2.302], "neighbours": {"Al": {"O": {"number": 4.082, "distance_angstrom": 1.781}}, "Mg": {"O": {"number": 4.747, "distance_angstrom": 2.126}}, "Si": {"O": {"number": 4.002, "distance_angstrom": 1.627}}}, "small_cells": {"asked": 6, "relaxed": 6, "with_hse06": 6, "whose_relaxation_ended_early": 0, "with_crystalline_order": 0}, "run_times": ["a learned potential's quench at 7 K/ps in LAMMPS, 4 melts to a run, 4 runs (400 to 402 atoms): 2,792 to 2,838 s each on 4 vCPUs (AMD EPYC).", "a learned potential's quench of 6 small cells in LAMMPS (79 atoms): 163 s on 4 vCPUs (AMD EPYC).", "r²SCAN relaxation, 6 runs (79 to 81 atoms): 22 to 120 s each on 16 vCPUs (Intel Xeon).", "r²SCAN single point, 6 runs (79 to 81 atoms): 6 to 14 s each on 16 vCPUs (Intel Xeon).", "HSE06 single point, 6 runs (79 to 81 atoms): 13 to 42 s each on 16 vCPUs (Intel Xeon)."]}